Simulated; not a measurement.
{"series": "Selective deposition: GeH₄ [germane], with no inhibitor, on two surfaces. The first is bare Si(100), with buckled dimers (p(2×2)), and the second is each member in turn", "what_changes": "the second surface", "about": "These values are gathered from the members' own records, and the series may have further members that aren't given here. A pair of members is compared in the methods that have both. The methods disagree on it if two put it in opposite orders, each by more than any stated margin, and it's otherwise too close to tell if one is within that margin. Signs are counted likewise. A percentage is null where the mean size is within the margin. Agreement between methods doesn't show that they're right.", "quantities": [{"quantity": "log₁₀ of the precursor's uptake on the first surface over that on the second, at 250 °C", "methods_and_checks": ["Plane-wave PAW DFT, on periodic slabs. Learned potentials quenched any glass and proposed the poses and paths, and r²SCAN+rVV10 refined the lowest, so it gives the structures, bond lengths and charges. The other functionals' energies are single points on those structures, with hybrids only where the slab has a gap. A lower pose or path may exist, and only a few sorts of first reaction were searched. Rates are by transition-state theory, with the precursor at 10 Pa, and some vibrations only estimated. They can't exceed the collisions, so methods that reach that limit agree whatever their barriers. The precursor's uptake is how often an empty site gains it for at least a second. Where the bound molecule stays that long, every collision is assumed to count, less any that a calculated saddle before that state turns back. Otherwise it's the collisions times the chance of its likeliest reaction that leaves its central atom there. It has a range where a product can fall back or carry that atom off, or where the whole molecule, if it ignored its neighbours, would fill most sites but leaves within a second, as the further step that uses that state up takes a second or no time. Where r²SCAN+rVV10 has a by-product leave within that second, its calculated exit is the further step, and gives no range. A method that gives a member such a range has no value for it, so the tallies leave it out, and can overstate the agreement. An H that splits off on a metal is assumed not to return. rev-vdW-DF2 and optB88-vdW are close kin, so their agreement shows little. A star marks what is bound to the surface, and ·H a molecule or ligand that has taken up a hydrogen. This method's transition states missed our check against measurements: r²SCAN+rVV10 put 18 of 19, mostly of small molecules on silicon and metals, lower against the gas than experiments do, and was off by 0.38 eV on average (76% of their mean size, or 3.7 decades in a rate at 250 °C), and rev-vdW-DF2 by 0.30 eV (59%). A second check judged r²SCAN+rVV10's mean errors by pass marks that we fixed beforehand. Its measurements are mostly of small molecules, and its desorptions mostly of weakly bound ones, near 200 K. The 55 free-energy barriers to desorption from metals were 22% off, mostly too high, which passes, but is no better than guessing one value for all (rev-vdW-DF2 was 30% off, mostly too low, and misses). Without Au and Ag r²SCAN+rVV10's error is 32%, which would miss. The 31 on bare oxides and graphite were 18% off, which passes (rev-vdW-DF2 was 29% off, and misses). The 20 prefactors of desorption were 1.5 decades off, mostly too high, which only just passes, but is no better than guessing one value for all. The 16 free-energy barriers to a first reaction on metals were 26% off, mostly too low, which misses (rev-vdW-DF2 was 26% off, mostly too low, and misses). The 14 free-energy barriers to a layer's decomposition on metals were 51% off, mostly too high, which misses, and is no better than guessing one value for all (rev-vdW-DF2 was 50% off, and misses). The worst was four times too high, in a perfect layer that left its fragments no free site, and 3 more layers gave no value. The 10 chances that a precursor reacts at a collision were 4.2 decades off, too high in 8, which misses, and is no better than guessing one value for all (rev-vdW-DF2 was 4.0 decades off, too high in 8, and misses). About half of those references are our estimates from the dose that saturates a face, whereas the calculation is for its best site. The 12 chances that H₂ or CH₄ reacts at a collision with a metal were 1.6 decades off, too high in 12, which passes (rev-vdW-DF2 was 1.0 decades off, too high in 10, and passes). The 43 full layers' densities were 27% off, which misses. On metals the outcome was right for 42 of 43 molecules that react on heating, and 18 of 27 that leave whole, which misses. Another 5 of its slowest cases hadn't ended. No rate was checked for a precursor of Mo, Ru or Hf, on a native oxide, or for any precursor on a layer. Such calculations failed our test of whether they predict a measured selectivity. A kinetic rule, which we fixed beforehand, turned their energies into a call of growth on one surface, on the other, or with no selectivity. It was right for 22 of 50 published cases (44%), where always saying “no selectivity” is right for 25. Of the 25 selective cases it got 6 and had 3 backwards, and it called 9 of the other 25 selective. Where all the functionals agreed it was right for 19 of 38. On 24 further cases it got 11, as does that same guess. This tests the slabs, the energies and that rule together, and says nothing of any one energy's accuracy. The simpler comparisons of rates that are given here weren't tested themselves, and neither they nor the methods' agreement should be read as a forecast of whether or where a film grows. Each surface is one small, ideal patch, which is taken to stay as it is. A rate is that of the most reactive site that was found, however scarce, so a face with few such sites can seem as reactive as one with many. Steps, grain boundaries, dirt, later reactions, the precursor's decomposition in the gas and the growth of nuclei are left out, so a ratio of first steps' rates isn't a film's selectivity."], "members": [{"member": "amorphous Al₂O₃ with 7.2 OH per nm²", "note": "By r²SCAN+rVV10, on bare Si the precursor is taken up by reacting (GeH₄ → GeH₃* + H* (one of its paths)), at about 10^3 s⁻¹. On bare Si a reaction whose path wasn't found could be faster. On Al₂O₃ the precursor is taken up by reacting (O–H* + GeH₄ → O–GeH₃* + H₂), at very roughly 10^-8 s⁻¹. On Al₂O₃ the top is approximate, so the rate is rough. Its calculated uptake is at least tenfold faster on bare Si by all 4 methods. Its binding on bare Si has these doubts. Scissions were searched for within a row of dimers. One across the trough between two rows is given only if a pose fell that way, and its top might be lower, as one molecule's was by 0.25 eV. Its binding on Al₂O₃ has these doubts. One of the face's protons moved to, or well towards, another atom under the bound molecule. The binding includes that, and no barrier to it was searched for. Its reaction on Al₂O₃ has these doubts. Its top is the highest structure on the lowest way through all that DFT's search calculated, and may be no true saddle.", "r²SCAN+rVV10": 10.2, "optB88-vdW": 9.6, "HSE06-D3(BJ)": 10.6}, {"member": "amorphous HfO₂ with 6.7 OH per nm²", "note": "By r²SCAN+rVV10, on bare Si the precursor is taken up by reacting (GeH₄ → GeH₃* + H* (one of its paths)), at about 10^3 s⁻¹. On bare Si a reaction whose path wasn't found could be faster. On HfO₂ the precursor is taken up by reacting (O–H* + GeH₄ → O–GeH₃* + H₂), at under 10^-10 s⁻¹, or at about 10^-4 s⁻¹ if the product of another path (GeH₄ → GeH₃* + H*, with the H going to the face's O), which can fall back, is used up at once. Its calculated uptake is at least tenfold faster on bare Si by all 4 methods. Its binding on bare Si has these doubts. Scissions were searched for within a row of dimers. One across the trough between two rows is given only if a pose fell that way, and its top might be lower, as one molecule's was by 0.25 eV."}, {"member": "amorphous SiO₂ with 4.1 OH per nm²", "note": "By r²SCAN+rVV10, on bare Si the precursor is taken up by reacting (GeH₄ → GeH₃* + H* (one of its paths)), at about 10^3 s⁻¹. On bare Si a reaction whose path wasn't found could be faster. On SiO₂ the precursor is taken up by reacting (O–H* + GeH₄ → O–GeH₃* + H₂), at under 10^-10 s⁻¹. Its calculated uptake is at least tenfold faster on bare Si by all 4 methods. Its binding on bare Si has these doubts. Scissions were searched for within a row of dimers. One across the trough between two rows is given only if a pose fell that way, and its top might be lower, as one molecule's was by 0.25 eV.", "r²SCAN+rVV10": 15.0, "rev-vdW-DF2": 13.4, "optB88-vdW": 12.7, "HSE06-D3(BJ)": 16.0}, {"member": "amorphous Si₂N₂O with 1.7 NH₂, 3.4 OH and 3.4 NH per nm²", "note": "By r²SCAN+rVV10, on bare Si the precursor is taken up by reacting (GeH₄ → GeH₃* + H* (one of its paths)), at about 10^3 s⁻¹. On bare Si a reaction whose path wasn't found could be faster. On Si₂N₂O the precursor is taken up by reacting (O–H* + GeH₄ → O–GeH₃* + H₂), at under 10^-10 s⁻¹. Its calculated uptake is at least tenfold faster on bare Si by all 4 methods. Its binding on bare Si has these doubts. Scissions were searched for within a row of dimers. One across the trough between two rows is given only if a pose fell that way, and its top might be lower, as one molecule's was by 0.25 eV.", "r²SCAN+rVV10": 14.5, "rev-vdW-DF2": 12.6, "optB88-vdW": 12.0, "HSE06-D3(BJ)": 15.0}, {"member": "amorphous Si₃N₄ with 4.3 NH₂ and 4.3 NH per nm²", "note": "By r²SCAN+rVV10, on bare Si the precursor is taken up by reacting (GeH₄ → GeH₃* + H* (one of its paths)), at about 10^3 s⁻¹. On bare Si a reaction whose path wasn't found could be faster. On Si₃N₄ the precursor is taken up by reacting (GeH₄ → GeH₃* + H*, with the H going to the face's N, opening one of the face's Si–N bonds), at under 10^-10 s⁻¹, or at about 10^-6 s⁻¹ if that product, which can fall back, is used up at once. Its calculated uptake is at least tenfold faster on bare Si by all 4 methods. Its binding on bare Si has these doubts. Scissions were searched for within a row of dimers. One across the trough between two rows is given only if a pose fell that way, and its top might be lower, as one molecule's was by 0.25 eV."}, {"member": "dried amorphous SiO₂, with strained, exposed Si and 1.4 free OH per nm²", "note": "By r²SCAN+rVV10, on bare Si the precursor is taken up by reacting (GeH₄ → GeH₃* + H* (one of its paths)), at about 10^3 s⁻¹. On bare Si a reaction whose path wasn't found could be faster. On dried SiO₂ the precursor is taken up by reacting (GeH₄ → GeH₃* + H*, opening one of the face's Si–O bonds), at about 10^-3 s⁻¹. Its calculated uptake is at least tenfold faster on bare Si by all 4 methods. Its binding on bare Si has these doubts. Scissions were searched for within a row of dimers. One across the trough between two rows is given only if a pose fell that way, and its top might be lower, as one molecule's was by 0.25 eV.", "r²SCAN+rVV10": 5.6, "HSE06-D3(BJ)": 5.7}, {"member": "methylated amorphous SiO₂ (a model of SiOCH), with 2.8 Si–CH₃ and 1.4 OH per nm²", "note": "By r²SCAN+rVV10, on bare Si the precursor is taken up by reacting (GeH₄ → GeH₃* + H* (one of its paths)), at about 10^3 s⁻¹. On bare Si a reaction whose path wasn't found could be faster. On SiOCH the precursor is taken up by reacting (O–H* + GeH₄ → O–GeH₃* + H₂), at under 10^-10 s⁻¹. Its calculated uptake is at least tenfold faster on bare Si by all 4 methods. Its binding on bare Si has these doubts. Scissions were searched for within a row of dimers. One across the trough between two rows is given only if a pose fell that way, and its top might be lower, as one molecule's was by 0.25 eV.", "r²SCAN+rVV10": 17.2, "rev-vdW-DF2": 15.8, "optB88-vdW": 15.3, "HSE06-D3(BJ)": 17.9}], "agreement": {"margin": 1.0, "all methods": {"on_each_member's_sign": {"agree": 5, "disagree": 0}, "on_each_pair's_order": {"agree": 9, "disagree": 0, "too_close_to_tell": 1}}, "HSE06-D3(BJ) against r²SCAN+rVV10": {"on_each_member's_sign": {"agree": 5, "disagree": 0}, "on_each_pair's_order": {"agree": 9, "disagree": 0, "too_close_to_tell": 1}, "mean_difference": 0.54, "mean_absolute_difference_as_percent_of_the_mean_size": 4.3, "mean_absolute_difference_in_changes_between_members_as_percent_of_their_mean_size": 7.5}, "optB88-vdW against r²SCAN+rVV10": {"on_each_member's_sign": {"agree": 4, "disagree": 0}, "on_each_pair's_order": {"agree": 5, "disagree": 0, "too_close_to_tell": 1}, "mean_difference": -1.82, "mean_absolute_difference_as_percent_of_the_mean_size": 12.8, "mean_absolute_difference_in_changes_between_members_as_percent_of_their_mean_size": 28.4}, "rev-vdW-DF2 against r²SCAN+rVV10": {"on_each_member's_sign": {"agree": 3, "disagree": 0}, "on_each_pair's_order": {"agree": 2, "disagree": 0, "too_close_to_tell": 1}, "mean_difference": -1.63, "mean_absolute_difference_as_percent_of_the_mean_size": 10.5, "mean_absolute_difference_in_changes_between_members_as_percent_of_their_mean_size": 18.5}}}, {"quantity": "the precursor's binding energy on the first clean surface less that on the second, in eV, which is negative where the first binds it more strongly", "methods_and_checks": ["Plane-wave PAW DFT, on periodic slabs. Learned potentials quenched any glass and proposed the poses and paths, and r²SCAN+rVV10 refined the lowest, so it gives the structures, bond lengths and charges. The other functionals' energies are single points on those structures, with hybrids only where the slab has a gap. A lower pose or path may exist, and only a few sorts of first reaction were searched. This method's transition states missed our check against measurements: r²SCAN+rVV10 put 18 of 19, mostly of small molecules on silicon and metals, lower against the gas than experiments do, and was off by 0.38 eV on average (76% of their mean size, or 3.7 decades in a rate at 250 °C), and rev-vdW-DF2 by 0.30 eV (59%). A second check judged r²SCAN+rVV10's mean errors by pass marks that we fixed beforehand. Its measurements are mostly of small molecules, and its desorptions mostly of weakly bound ones, near 200 K. The 55 free-energy barriers to desorption from metals were 22% off, mostly too high, which passes, but is no better than guessing one value for all (rev-vdW-DF2 was 30% off, mostly too low, and misses). Without Au and Ag r²SCAN+rVV10's error is 32%, which would miss. The 31 on bare oxides and graphite were 18% off, which passes (rev-vdW-DF2 was 29% off, and misses). The 20 prefactors of desorption were 1.5 decades off, mostly too high, which only just passes, but is no better than guessing one value for all. The 16 free-energy barriers to a first reaction on metals were 26% off, mostly too low, which misses (rev-vdW-DF2 was 26% off, mostly too low, and misses). The 14 free-energy barriers to a layer's decomposition on metals were 51% off, mostly too high, which misses, and is no better than guessing one value for all (rev-vdW-DF2 was 50% off, and misses). The worst was four times too high, in a perfect layer that left its fragments no free site, and 3 more layers gave no value. The 10 chances that a precursor reacts at a collision were 4.2 decades off, too high in 8, which misses, and is no better than guessing one value for all (rev-vdW-DF2 was 4.0 decades off, too high in 8, and misses). About half of those references are our estimates from the dose that saturates a face, whereas the calculation is for its best site. The 12 chances that H₂ or CH₄ reacts at a collision with a metal were 1.6 decades off, too high in 12, which passes (rev-vdW-DF2 was 1.0 decades off, too high in 10, and passes). The 43 full layers' densities were 27% off, which misses. On metals the outcome was right for 42 of 43 molecules that react on heating, and 18 of 27 that leave whole, which misses. Another 5 of its slowest cases hadn't ended. No rate was checked for a precursor of Mo, Ru or Hf, on a native oxide, or for any precursor on a layer. These are calculated steps on ideal slabs, and no forecast of whether or where a film grows, even where the methods agree. A rule that we built on such steps called 22 of 50 published cases of selective deposition rightly (44%), where always saying “no selectivity” gets 25."], "members": [{"member": "amorphous Al₂O₃ with 7.2 OH per nm²", "note": "Its binding on bare Si has these doubts. Scissions were searched for within a row of dimers. One across the trough between two rows is given only if a pose fell that way, and its top might be lower, as one molecule's was by 0.25 eV. Its binding on Al₂O₃ has these doubts. One of the face's protons moved to, or well towards, another atom under the bound molecule. The binding includes that, and no barrier to it was searched for.", "r²SCAN+rVV10": -0.05, "rev-vdW-DF2": -0.1, "optB88-vdW": -0.03, "HSE06-D3(BJ)": -0.09}, {"member": "amorphous HfO₂ with 6.7 OH per nm²", "note": "Its binding on bare Si has these doubts. Scissions were searched for within a row of dimers. One across the trough between two rows is given only if a pose fell that way, and its top might be lower, as one molecule's was by 0.25 eV.", "r²SCAN+rVV10": -0.07, "rev-vdW-DF2": -0.11, "optB88-vdW": -0.03, "HSE06-D3(BJ)": -0.08}, {"member": "amorphous SiO₂ with 4.1 OH per nm²", "note": "Its binding on bare Si has these doubts. Scissions were searched for within a row of dimers. One across the trough between two rows is given only if a pose fell that way, and its top might be lower, as one molecule's was by 0.25 eV.", "r²SCAN+rVV10": -0.16, "rev-vdW-DF2": -0.13, "optB88-vdW": -0.05, "HSE06-D3(BJ)": -0.19}, {"member": "amorphous Si₂N₂O with 1.7 NH₂, 3.4 OH and 3.4 NH per nm²", "note": "Its binding on bare Si has these doubts. Scissions were searched for within a row of dimers. One across the trough between two rows is given only if a pose fell that way, and its top might be lower, as one molecule's was by 0.25 eV.", "r²SCAN+rVV10": -0.18, "rev-vdW-DF2": -0.18, "optB88-vdW": -0.14, "HSE06-D3(BJ)": -0.25}, {"member": "amorphous Si₃N₄ with 4.3 NH₂ and 4.3 NH per nm²", "note": "Its binding on bare Si has these doubts. Scissions were searched for within a row of dimers. One across the trough between two rows is given only if a pose fell that way, and its top might be lower, as one molecule's was by 0.25 eV.", "r²SCAN+rVV10": -0.14, "rev-vdW-DF2": -0.12, "optB88-vdW": -0.08, "HSE06-D3(BJ)": -0.15}, {"member": "dried amorphous SiO₂, with strained, exposed Si and 1.4 free OH per nm²", "note": "Its binding on bare Si has these doubts. Scissions were searched for within a row of dimers. One across the trough between two rows is given only if a pose fell that way, and its top might be lower, as one molecule's was by 0.25 eV.", "r²SCAN+rVV10": -0.17, "rev-vdW-DF2": -0.14, "optB88-vdW": -0.06, "HSE06-D3(BJ)": -0.2}, {"member": "methylated amorphous SiO₂ (a model of SiOCH), with 2.8 Si–CH₃ and 1.4 OH per nm²", "note": "Its binding on bare Si has these doubts. Scissions were searched for within a row of dimers. One across the trough between two rows is given only if a pose fell that way, and its top might be lower, as one molecule's was by 0.25 eV.", "r²SCAN+rVV10": -0.19, "rev-vdW-DF2": -0.14, "optB88-vdW": -0.06, "HSE06-D3(BJ)": -0.2}], "agreement": {"margin": 0.05, "all methods": {"on_each_member's_sign": {"agree": 4, "disagree": 0, "too_close_to_tell": 3}, "on_each_pair's_order": {"agree": 2, "disagree": 0, "too_close_to_tell": 19}}, "rev-vdW-DF2 against r²SCAN+rVV10": {"on_each_member's_sign": {"agree": 6, "disagree": 0, "too_close_to_tell": 1}, "on_each_pair's_order": {"agree": 2, "disagree": 0, "too_close_to_tell": 19}, "mean_difference": 0.00571, "mean_absolute_difference_as_percent_of_the_mean_size": 22.9, "mean_absolute_difference_in_changes_between_members_as_percent_of_their_mean_size": 70.1}, "optB88-vdW against r²SCAN+rVV10": {"on_each_member's_sign": {"agree": 4, "disagree": 0, "too_close_to_tell": 3}, "on_each_pair's_order": {"agree": 2, "disagree": 0, "too_close_to_tell": 19}, "mean_difference": 0.0729, "mean_absolute_difference_as_percent_of_the_mean_size": 53.1, "mean_absolute_difference_in_changes_between_members_as_percent_of_their_mean_size": 80.6}, "HSE06-D3(BJ) against r²SCAN+rVV10": {"on_each_member's_sign": {"agree": 6, "disagree": 0, "too_close_to_tell": 1}, "on_each_pair's_order": {"agree": 10, "disagree": 0, "too_close_to_tell": 11}, "mean_difference": -0.0286, "mean_absolute_difference_as_percent_of_the_mean_size": 20.8, "mean_absolute_difference_in_changes_between_members_as_percent_of_their_mean_size": 38.8}}}]}